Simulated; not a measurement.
{"formula": "WC", "space_group": "P-6m2", "property": "the elastic constants, and the bulk, shear and Young's moduli", "method": {"name": "small strains, starting from the crystal as relaxed in SCAN", "program": "VASP 6.6.1", "run_in": "SCAN", "as_run": ["VASP strained the relaxed crystal, in SCAN."], "in_general": "The cell is strained slightly along each independent direction, its atoms are relaxed, and the elastic constants are read from the stresses, in the ground state's own method and magnetic order. The moduli are Hill's means for a dense polycrystal at 0 K. They say how a perfect crystal gives at first, and nothing of when it yields or breaks. Our DFT code, VASP or ABINIT gives the forces and stresses, and our own scripts fit the constants to them. Outside our DFT code they also relax the atoms, and they correct VASP's stress for its cutoff."}, "notes": ["VASP strained the relaxed crystal, in SCAN."], "values": {"bulk_modulus_in_GPa": 415, "shear_modulus_in_GPa": 294, "Young's_modulus_in_GPa": 715}, "structure": {"cell": {"a": 2.898, "c": 2.826}, "sites": [["W", "1a", 0, 0, 0], ["C", "1d", "1/3", "2/3", 0.5]], "relaxed_in": "SCAN", "starting_structure": "a measured one from the Crystallography Open Database"}, "notes_on_the_results": {"notes": ["Elastic constants in GPa (atoms relaxed under strains of about 2%, x along a and y in the plane of a and b): C₁₁ = 740, C₁₂ = 256, C₁₃ = 189, C₃₃ = 1007, C₄₄ = 318.", "A polycrystal, by Hill's mean: bulk modulus 415 GPa, shear modulus 294 GPa, Young's modulus 715 GPa, Poisson's ratio 0.21."]}, "run_times": {"this_calculation": ["The learned potential PET-OMat, finite-difference Hessian to precondition DFT's relaxation, 4 runs (2 atoms): 1 to 8 s each on 4 vCPUs (AMD EPYC), summing to 17 s.", "VASP, SCAN relaxation in a fixed cell for the elastic constants, 2 runs (2 atoms, 22,736 k-points, 1 step): 86 to 87 s each on 16 vCPUs (AMD EPYC).", "VASP, SCAN relaxation in a fixed cell for the elastic constants, 2 runs (2 atoms, 22,736 k-points, 3 steps): 9.3 to 12 min each on 32 vCPUs.", "Together these used 12 vCPU-hours."]}}